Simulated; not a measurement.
{"formula": "BaMo2O5(SeO3)2", "space_group": "Cmc2_1", "property": "relaxed structure and formation energy", "method": {"name": "r²SCAN", "program": "dft", "known_error": "On oxides and halides in our tests, it missed measured formation enthalpies by 0.07 eV per atom and volumes by 1% on average. Its competing phases and elements may have used one too. Put on one zero, their energies agreed within 0.13 meV per atom in nine of ten, but about one magnetic run in fifty ended in another state."}, "notes": ["A learned potential took the relaxation's first steps, and DFT finished it. No distortion of lower symmetry was looked for, except any that an order of spins or orbitals brings, so the crystal may be unstable against one.", "The hull is built from a list of measured and predicted phases of these elements, in the same method. Most of those were relaxed by a learned potential and then loosely by DFT, which in a few left the potential's cell as it was.", "In our tests the cohesive energies of 22 transition metals missed by 0.4 eV per atom on average, and a compound carries its elements' errors in proportion.", "A label such as O1 counts that element's sites, in the structure's order.", "The formation energy is relative to bcc Ba, bcc Mo, trigonal Se and O₂ molecules.", "Our list of phases has no other structure of this formula, so none was compared.", "The gap in r²SCAN is typically 20 to 30% too narrow, by our tests."], "values": {"formation_energy_eV_per_atom": -1.841, "energy_above_hull_meV_per_atom": 0, "cohesive_energy_eV_per_atom": 4.94, "band_gap_eV": 2.8, "gap_is_direct": false, "least_direct_gap_eV": 2.86, "density_g_per_cm3": 4.43, "volume_Å3_per_atom": 15.52, "magnetic_order": "none", "dimensions_of_bonding": 3, "is_polar": true, "nearest_neighbours_Å": {"Se–O": 1.7, "Mo–O": 1.71, "Ba–O": 2.73}, "neighbours": {"Ba": "10 O (8 at 2.73 to 2.87 and 2 at 3.24 to 3.37 Å)", "Mo": "6 O (2 at 1.71 to 1.72 and 4 at 1.94 to 2.25 Å, the nearest two 103° apart) [MoO₆ octahedron, uneven bonds, angles 78 to 103°]", "Se": "3 O (2 at 1.70 and 1 at 1.73 Å) [SeO₃ trigonal pyramid]", "O1": "2 Mo at 1.94 Å (125° apart) and 2 Ba at 3.24 and 3.37 Å", "O2 and O3": "1 Mo at 1.71 to 1.72 Å and 1 Ba at 2.73 to 2.79 Å", "O4 and O5": "1 Se at 1.70 Å, 1 Mo at 2.15 to 2.25 Å (Se–O–Mo 120 to 130°) and 1 Ba at 2.85 to 2.87 Å", "O6": "1 Se at 1.73 Å and 1 Mo at 2.03 Å (Se–O–Mo 126°)"}, "shortest_distances_of_other_pairs_Å": {"Mo–Mo": 3.43, "Ba–Se": 3.66}, "lowest_mixture_of_other_formulas": [{"formula": "MoO3", "space_group": "P2_1/c", "share_of_atoms": 0.5, "formation_energy_eV_per_atom": -2.069, "structure_is_from": "the Materials Project"}, {"formula": "BaSe2O5", "space_group": "P2_1/c", "share_of_atoms": 0.5, "formation_energy_eV_per_atom": -1.591, "structure_is_from": "the Materials Project"}], "energy_above_that_mixture_meV_per_atom": -11}, "structure": {"cell": {"a": 15.847, "b": 7.99, "c": 7.847}, "sites": [["Ba", "4a", 0, 0.2281, 0], ["Mo", "8b", 0.1082, 0.2661, 0.4886], ["Se", "8b", 0.2087, 0.0849, 0.1384], ["O", "4a", 0, 0.184, 0.4106], ["O", "8b", 0.0897, 0.2422, 0.7026], ["O", "8b", 0.0915, 0.4757, 0.4582], ["O", "8b", 0.1409, 0.2263, 0.2258], ["O", "8b", 0.1424, 0.0066, 0.9886], ["O", "8b", 0.2354, 0.2784, 0.5095]], "relaxed_in": "r²SCAN", "before_relaxation": {"source": "a calculated one from the Materials Project", "space_group": "Cmc2_1", "cell": {"a": 16.104, "b": 8.138, "c": 7.99}, "sites": [["Ba", "4a", 0, 0.2315, 0], ["Mo", "8b", 0.1085, 0.2659, 0.4918], ["Se", "8b", 0.2078, 0.0845, 0.1423], ["O", "4a", 0, 0.1855, 0.4147], ["O", "8b", 0.089, 0.2439, 0.7059], ["O", "8b", 0.0907, 0.4753, 0.4612], ["O", "8b", 0.1403, 0.2267, 0.2284], ["O", "8b", 0.1418, 0.0067, 0.9919], ["O", "8b", 0.2353, 0.2799, 0.514]]}}, "notes_on_the_results": {"notes": ["Through its 10 O, Ba shares edges with 4 Mo and 2 Se, and corners with 2 Ba and 4 Mo. Through its 6 O, Mo shares edges with 2 Ba, and corners with 2 Ba, 1 Mo (Mo–O–Mo 125°) and 3 Se. Through its 3 O, Se shares an edge with 1 Ba, and corners with 3 Mo.", "The MoO₃ in the mixture lies 28 meV per atom below a measured form, which is in space group Pnma (COD 9014987).", "The relaxed crystal is itself among the listed phases, one from the Materials Project, and the Materials Project or the COD lists a sample in its space group.", "No moments survive from a start with parallel spins.", "The band gap is indirect, from Γ to the zone-boundary point k = (1, 0, 0). The least direct gap lies at a point near k = (1, 0.08, 0). Here k is in the reciprocal axes of the conventional cell."]}, "run_times": {"relaxation_and_ground_state": ["The learned potential PET-MAD, first guess at the structure, which DFT may not use (32 atoms): 15 s on 4 vCPUs (AMD EPYC).", "r²SCAN single point (32 atoms, 16 k-points, spin-polarised): 26 s on 4 vCPUs (AMD EPYC).", "r²SCAN single point (32 atoms, 90 k-points): 24 s on 16 vCPUs (AMD EPYC).", "r²SCAN relaxation (32 atoms, 16 k-points, 7 steps): 18 s on 16 vCPUs (AMD EPYC).", "r²SCAN single point with band energies (32 atoms, 16 k-points, bands at 33 k-points): 22 s on 16 vCPUs (AMD EPYC).", "r²SCAN single point with band energies (32 atoms, 16 k-points, bands at 8 k-points): 38 s on 4 vCPUs (AMD EPYC).", "Together these used 22 vCPU-minutes."]}}